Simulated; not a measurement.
{"molecule": "Hf(NMe2)2(OiPr)", "what": "The cross section and rate for the ionisation of bis(dimethylamido)(isopropoxo)hafnium by electrons, with its polarisability, in the gas", "formula": "C7H19HfN2O", "ligands": {"NMe2": "dimethylamido", "OiPr": "isopropoxo"}, "about": "Each species is calculated as one molecule in vacuum, in its lowest form found. Molecules are chosen to fill series, and some have never been made.", "series": ["The ions of Hf(NMe2)2X, in the gas", "The ions of Hf(NMe2)ₙ(OiPr), in the gas", "The ions of Hf(NMe2)₃₋ₙ(OiPr)ₙ, in the gas"], "method": {"structure": "The lowest form found of the neutral, a doublet, from starts that the learned potential OrbMol-v2 proposed. It was relaxed in ωB97X-D3(BJ), in PySCF.", "cross_section": "The binary-encounter-Bethe (BEB) model of Kim and Rudd (Phys. Rev. A 50, 3954), a formula with no fitted constant, on the binding and kinetic energies of Hartree–Fock orbitals from PySCF 2.15.1. Those are in def2-TZVP. The level with the largest share (100%) of the orbital that ωB97X-D3(BJ)'s ion lacks is moved to ωB97M-V's vertical ionisation energy, as is any that lies above that, and the others keep Hartree–Fock's energies, which are often too deep. The rates depend strongly on those levels, so they're rougher than the peak. It's the total over all the ions that a collision gives, but leaves out excitation followed by autoionisation. Orbitals of like energies are listed together. Atoms beyond Ne have that basis uncontracted, and SBKJC core potentials, after Huo and Kim (Chem. Phys. Lett. 319, 576). Ionisation from those cores is left out.", "on_G₀W₀'s_levels": "The same sum, on ωB97X-D3(BJ)'s orbitals in that basis, with their binding energies from PySCF's G₀W₀ (density-fitted, by analytic continuation), and with no level moved. Each estimates a band of the photoelectron spectrum, without spin–orbit coupling, though beyond about 20 eV a real band often breaks up into satellites. Levels that DFT puts deeper than 40 eV only keep DFT's energies, and are marked so. A level's make-up is Löwdin's, in the free atoms' orbitals. Each spin has levels of its own, which only roughly stand for the ion's multiplets.", "dipole_and_polarisability": "ωB97M-V without its VV10 term, in PySCF, with all electrons in x2c-TZVPPall and diffuse functions. The polarisability is the electronic part alone, from the dipole in small static fields."}, "checks_against_measurements": ["On 1 measured peak cross section of a transition metal's compound, BEB on Hartree–Fock's levels is off by 0.30 Å² (2.0%), but that is too few to judge. BEB on G₀W₀'s levels is off by 9.7%.", "The rates, and the cross sections away from the peak, aren't checked.", "On 23 measured first photoelectron bands of transition metals' compounds (mostly closed shells), G₀W₀ is off by a mean of 0.25 eV (2.6%) and at most 0.7 eV, which passes the limit of 5% that was set beforehand. Their deeper levels aren't checked.", "On 16 measured polarisabilities (of hydrides, halides, three metallocenes and OsO4), ωB97M-V is off by a mean of 0.31 Å³ (3.6%), which passes the limit of 6% that was set beforehand, as do its trends. It had no case like this one, so this counts as unchecked."], "vertical_ionisation_energy_eV": {"ωB97M-V": 5.63, "PBE0-D3(BJ)": 5.65, "r²SCAN-D4": 5.73, "B2GP-PLYP-D3(BJ)": 5.56}, "Hartree–Fock_orbitals_[binding_eV,kinetic_eV,electrons]": [[6.5, 22.2, 1, "moved to the ionisation energy"], [8.9, 37.8, 1], [9.2, 38.8, 2], [9.5, 39.2, 1], [11.3, 51.3, 2], [11.6, 47.0, 2], [12.4, 41.3, 4], [13.6, 34.2, 4], [13.9, 35.1, 4], [14.5, 27.6, 6], [14.5, 36.4, 2], [16.1, 34.5, 6], [16.5, 26.0, 4], [16.6, 30.0, 2], [16.7, 33.6, 2], [17.2, 28.4, 2], [17.7, 34.1, 2], [21.4, 40.9, 2], [22.2, 39.8, 4], [25.5, 36.1, 6], [27.9, 41.6, 2], [31.7, 47.0, 4], [35.3, 68.7, 2], [42.8, 44.4, 1], [44.1, 42.8, 5], [80.3, 33.0, 2], [305.9, 436.0, 14], [422.2, 601.9, 4], [558.4, 794.4, 2]], "BEB_cross_section_Å²": {"8 eV": 0.775, "10 eV": 1.54, "12 eV": 2.61, "15 eV": 4.98, "20 eV": 11.0, "30 eV": 20.1, "50 eV": 27.7, "70 eV": 29.5, "100 eV": 28.8, "200 eV": 23.0, "500 eV": 13.6, "1000 eV": 8.25}, "its_peak": {"eV": 76, "Å²": 29.5}, "BEB_rate_coefficient_for_Maxwellian_electrons_m³_per_s": {"kT = 2 eV": {"value": 2.1e-15, "with_the_methods'_highest_and_lowest_ionisation_energies": [2e-15, 2.2e-15]}, "kT = 3 eV": {"value": 9.8e-15, "with_the_methods'_highest_and_lowest_ionisation_energies": [9.5e-15, 1e-14]}, "kT = 5 eV": {"value": 4.6e-14, "with_the_methods'_highest_and_lowest_ionisation_energies": [4.6e-14, 4.7e-14]}, "kT = 10 eV": {"value": 2.1e-13, "with_the_methods'_highest_and_lowest_ionisation_energies": [2.1e-13, 2.1e-13]}}, "on_G₀W₀'s_levels": {"G₀W₀_levels_[binding_eV,kinetic_eV,electrons,make-up]": [[5.7, 22.4, 1, "61% Hf 5d, 36% Hf 6s"], [8.1, 40.1, 2, "70% N 2p"], [8.4, 39.1, 2, "62% N 2p"], [9.9, 55.0, 2, "49% O 2p"], [10.3, 50.2, 2, "55% O 2p"], [11.2, 42.9, 4, "37% N 2p, 24% C 2p"], [12.8, 34.9, 6, "50% C 2p, 33% H 1s"], [13.0, 34.7, 2, "50% C 2p, 31% H 1s"], [13.5, 36.0, 2, "49% C 2p, 29% H 1s"], [13.7, 28.6, 6, "58% C 2p, 37% H 1s"], [14.8, 34.8, 6, "52% C 2p"], [15.2, 26.2, 4, "52% C 2p, 26% H 1s"], [15.3, 29.8, 2, "51% C 2p, 25% H 1s"], [15.4, 34.0, 2, "56% C 2p, 20% H 1s"], [15.8, 28.7, 2, "49% C 2p, 23% H 1s"], [16.2, 34.2, 2, "48% C 2p, 22% O 2p"], [19.2, 42.1, 2, "26% H 1s, 26% C 2s"], [19.7, 40.8, 4, "32% H 1s, 22% C 2p"], [22.6, 37.2, 6, "48% C 2s, 32% H 1s"], [24.2, 43.4, 2, "50% C 2s, 22% H 1s"], [26.9, 47.6, 4, "41% N 2s, 28% C 2s"], [29.8, 68.4, 2, "58% O 2s"], [39.0, 43.2, 3, "98% Hf 5p"], [39.4, 42.6, 1, "95% Hf 5p"], [40.2, 42.8, 2, "94% Hf 5p", "DFT's"], [72.0, 33.5, 2, "97% Hf 5s", "DFT's"], [279.9, 435.5, 14, "99% C 1s", "DFT's"], [391.2, 601.4, 4, "100% N 1s", "DFT's"], [522.2, 793.8, 2, "100% O 1s", "DFT's"]], "BEB_cross_section_Å²": {"8 eV": 0.735, "10 eV": 1.9, "12 eV": 3.47, "15 eV": 6.77, "20 eV": 14.1, "30 eV": 24.3, "50 eV": 32.4, "70 eV": 34.0, "100 eV": 32.9, "200 eV": 26.0, "500 eV": 15.2, "1000 eV": 9.18}, "its_peak": {"eV": 72, "Å²": 34.0}, "BEB_rate_coefficient_for_Maxwellian_electrons_m³_per_s": {"kT = 2 eV": 2.5e-15, "kT = 3 eV": 1.2e-14, "kT = 5 eV": 5.9e-14, "kT = 10 eV": 2.6e-13}, "agreement": "Its first level, at 5.69 eV, is 1% above ωB97M-V's vertical ionisation energy. Its peak is 15% above that on Hartree–Fock's levels, and its rate at kT = 3 eV is 26% above theirs."}, "in_ωB97M-V": {"dipole_moment_D": 0.37, "mean_polarisability_Å³": 25.0}, "atoms_in_ωB97X-D3(BJ)_Å": "Hf 0.000 0.000 0.000; C -0.286 0.277 3.020; N -0.121 -0.664 1.926; C -0.067 -2.037 2.384; H -0.327 1.311 2.640; H 0.553 0.220 3.741; H -1.222 0.092 3.584; H -0.992 -2.328 2.920; H 0.783 -2.209 3.072; H 0.051 -2.730 1.535; C 0.425 -2.701 -1.599; N 0.212 -1.269 -1.588; C 0.159 -0.711 -2.928; H -0.391 -3.235 -2.124; H 0.473 -3.099 -0.572; H 1.375 -2.971 -2.100; H 1.100 -0.885 -3.486; H -0.667 -1.146 -3.524; H -0.004 0.380 -2.891; C -1.578 3.797 0.026; C -0.332 3.246 -0.662; C -0.411 3.361 -2.181; O -0.140 1.904 -0.290; H -1.720 4.864 -0.209; H -1.493 3.689 1.118; H -2.470 3.242 -0.307; H 0.546 3.821 -0.311; H -1.278 2.794 -2.560; H -0.522 4.412 -2.494; H 0.501 2.957 -2.646", "run_times": ["ωB97X-D3(BJ) relaxations of a neutral species, with its vibrations, and its single points in four functionals and with spin–orbit coupling, and its ions at that structure, its Hartree–Fock orbitals and its dipole in small fields, in PySCF (30 atoms): 3,269 s on 16 vCPUs (AMD EPYC).", "ωB97X-D3(BJ) single points of a neutral and its cation, with the neutral's Hartree–Fock orbitals and G0W0 levels, in PySCF (30 atoms): 1,209 s on 16 vCPUs (AMD EPYC)."]}